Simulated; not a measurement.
{"formula": "BaSn2S3", "space_group": "C2/c", "property": "band gap under pressure", "method": {"name": "r²SCAN+rVV10, from cells of slightly less and more volume with the shape and atoms relaxed, at 0 K", "program": "dft", "known_error": "In our tests of r²SCAN on nine mostly stiff crystals without moments, the gap's dE/d ln V was on average 1.0 eV from the measured one and its dE/dP 7 meV per GPa, though a soft crystal's error per GPa can be many times that."}, "notes": ["The slopes leave out spin–orbit coupling, which can change them.", "The remaining notes are on the crystal's structure and ground state.", "The gap in r²SCAN+rVV10 is typically 20 to 30% too narrow, by our tests."], "caution": "Some of these results are doubtful; see the notes after them.", "values": {"gap_slope_with_pressure_meV_per_GPa": -140, "gap_slope_with_log_volume_eV": 2.99, "least_direct_gap_slope_with_log_volume_eV": 3.32, "hydrostatic_bulk_modulus_GPa": 21.4}, "structure": {"cell": {"a": 13.216, "b": 6.278, "c": 8.673, "beta": 108.75}, "sites": [["Ba", "4e", 0, 0.0083, 0.25], ["Sn", "8f", 0.1653, 0.4968, 0.0371], ["S", "4e", 0, 0.5134, 0.25], ["S", "8f", 0.1735, 0.0959, 0.0897]], "relaxed_in": "r²SCAN+rVV10", "starting_structure": "a calculated one from the Alexandria database"}, "ground_state": {"method": "r²SCAN+rVV10", "program": "dft", "energy_above_hull_meV_per_atom": 104, "band_gap_eV": 1.16, "band_gap_with_spin_orbit_eV": 1.14, "magnetic_order": "none"}, "notes_on_the_results": {"notes": ["With 2% less and more volume (steps of 0.02 in ln V), and the shape and atoms relaxed, the pressure changes by +0.46 and −0.40 GPa, which is a bulk modulus of 21.4 GPa. Each 1% of volume changes a by 0.02%, b by 0.34% and c by 0.68%, and the angles too.", "The r²SCAN+rVV10 gap changes by −59 meV when squeezed and by +60 meV when stretched, so dE/d ln V is 2.99 eV and dE/dP is −139.9 meV per GPa.", "The least direct gap changes by −65 meV when squeezed and by +68 meV when stretched, so its dE/d ln V is 3.32 eV and its dE/dP is −155.4 meV per GPa.", "A small strain leads to a lower energy, so the structure may be unstable, and these results are for it with its symmetry kept.", "The remaining notes are on the crystal's structure and ground state.", "The crystal lies 104 meV per atom above another structure of this formula, a measured one (COD 2106925) in space group P2_1/m."]}, "run_times": {"this_property": ["r²SCAN+rVV10 relaxation in a fixed cell, 7 runs (12 atoms, 120 k-points): from 16 s (4 steps) to 38 s (5 steps) on 16 vCPUs (Intel Xeon), summing to 3.2 min.", "r²SCAN+rVV10 single point with band energies, 3 runs (12 atoms, 30 k-points, bands at 54 k-points): 7 to 17 s each on 16 vCPUs (Intel Xeon), summing to 34 s.", "Together these used 60 vCPU-minutes."]}}